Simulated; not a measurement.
{"formula": "Ag8SiSe6", "space_group": "Pmn2_1", "property": "refractive index and optical absorption", "method": {"name": "r²SCAN by independent particles, moved to HSE06's gap, without excitons, local fields, phonons or spin–orbit coupling", "program": "dft", "known_error": "In our tests on 54 crystals with direct gaps over 1.2 eV, it missed the refractive index measured below the gap by 3% on average, while Abbe numbers were about a quarter too high, and absorption near the edge was often only half the measured."}, "notes": ["The onsets share the error of HSE06's gap. In our tests on 80 compounds of Cu or Ag, HSE06 missed the measured gap by 0.35 eV on average, and was usually too narrow.", "The remaining notes are on the crystal's structure and ground state.", "r²SCAN puts Cu's and Ag's filled d levels too high, so such a compound's gap is typically 0.6 to 1.1 eV too narrow, and can close."], "caution": "Some of these results are doubtful; see the notes after them.", "values": {"refractive_index_at_long_wavelengths": 2.96, "electronic_permittivity": 8.74, "refractive_index_at_589_nm": 3.12, "refractive_index_at_589_nm_by_polarisation": {"along a": 3.16, "along b": 3.1, "along c": 3.09}, "birefringence_at_long_wavelengths": 0.054, "birefringence_at_589_nm": 0.073, "abbe_number": null, "onset_of_direct_absorption_at_1_per_μm_eV": 1.05, "onset_above_band_gap_eV": 0.08, "onset_of_direct_absorption_at_10_per_μm_eV": 2.58, "direct_absorption_at_589_nm_per_μm": 6.8, "efficiency_of_an_ideal_solar_cell_0.5_μm_thick_by_direct_absorption_percent": 28.1}, "structure": {"cell": {"a": 7.924, "b": 7.727, "c": 10.828}, "sites": [["Ag", "2a", 0, 0.1207, 0], ["Ag", "2a", 0, 0.2225, 0.4354], ["Ag", "4b", 0.1963, 0.038, 0.2252], ["Ag", "4b", 0.1987, 0.6489, 0.1122], ["Ag", "4b", 0.2089, 0.6039, 0.8211], ["Si", "2a", 0, 0.7505, 0.4758], ["Se", "2a", 0, 0.3189, 0.2002], ["Se", "2a", 0, 0.5115, 0.6021], ["Se", "2a", 0, 0.7884, 0.953], ["Se", "2a", 0, 0.9841, 0.6038], ["Se", "4b", 0.2399, 0.7505, 0.3586]], "relaxed_in": "r²SCAN", "starting_structure": "a calculated one from the Alexandria database"}, "ground_state": {"method": "r²SCAN", "program": "dft", "energy_above_hull_meV_per_atom": 0, "magnetic_order": "none"}, "notes_on_the_results": {"notes": ["Every transition is moved up by 0.47 eV, which makes the least direct gap 1.02 eV, as in HSE06. The band gap in HSE06 is 0.97 eV, and without phonons nothing is absorbed between the two.", "The transition across r²SCAN's least direct gap, at Γ, is allowed: its Kane energy 2|p|²/m is 3.26 eV, as a mean over polarisations (0.00 along a, 4.8 along b and 5.0 along c). That is summed over the 2 transitions within about 0.03 eV of the lowest. Another strong transition lies only 0.14 eV higher, and isn't counted.", "Some polarisation reaches 1 per μm at 1.02 eV, and at 1.18 eV all of them do, a spread of 0.15 eV. By axis, it is first reached at 1.18 eV along a, 1.02 eV along b and 1.05 eV along c.", "Up to 8 eV, the mean ε₂, smoothed by 0.1 eV, has a peak of 9.6 at 4.2 eV.", "Light of 589 nm lies above the direct gap, so the index there is the real part of a complex one, which we haven't tested and which can change fast with the wavelength. The mean index rises by 0.2161 from 656 to 486 nm, for an Abbe number of 9.8, which doesn't count, since the crystal absorbs at or near those wavelengths.", "Sunlight (AM1.5G) offers 50.0 mA/cm² above the band gap of 0.97 eV, of which a film 500 nm thick on a mirror, with no reflection at its front, absorbs 45.1 by direct transitions. With only the radiative loss of a perfect absorber with that gap, a film's efficiency would be 28.1%."]}, "run_times": {"this_property": ["HSE06 single point with band energies (30 atoms, 24 k-points, bands at 5 k-points): 2.5 min on 32 vCPUs (Intel Xeon).", "HSE06 single point (30 atoms, 24 k-points): 2.1 min on 32 vCPUs (Intel Xeon).", "r²SCAN single point with independent-particle optics (30 atoms, 72 k-points, 36-point k-mesh for the optics, 376 bands, k·p interpolation between the k-points): 2.5 min on 16 vCPUs (AMD EPYC).", "r²SCAN single point with independent-particle optics (30 atoms, 72 k-points, 1 k-point for the optics, 43 empty bands): 41 s on 16 vCPUs (AMD EPYC).", "Together these used 3.3 vCPU-hours."]}}